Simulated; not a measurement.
{"material": "amorphous GaYO₃ on 3C-SiC", "family": "amorphous insulators on silicon, germanium and other cubic channels", "design": {"channel": "3C-SiC", "host": "Ga", "guest": "Y", "share": 0.5, "nitrogen": 0}, "what": "one periodic stack of amorphous GaYO₃ and 3C-SiC(001), with two interfaces", "formula": "Ga17Y17C60O71Si70", "method": "A stack is periodic, with two abrupt interfaces on 3C-SiC(001), and has no native oxide, interlayer, hydrogen or fixed charge. Both of the channel's faces end in Si. The insulator has just enough extra anions to take the electrons of the faces' cut bonds. The insulator was melted and quenched between the faces by the learned potential PET-MAD, with every mass set to 25 u, under restraints that keep the channel whole, its back bonds free of anions, the anions apart and the film unpolarised. Then r²SCAN relaxed it for up to about eight steps at one k-point, with the channel's inner planes held, and lined up the two sides by the potentials at their atoms. The insulator's edges are medians over 6 cells of the glass alone, which PET-MAD quenched and r²SCAN relaxed. They are from PBE0 with 1/ε∞ of exact exchange, in one snapshot of PET-MAD's zero-point and 300 K vibrations. The channel's edges are HSE06's at r²SCAN's lattice, with the valence edge raised as spin–orbit coupling raises r²SCAN's. The code is our DFT code, but for the channel's lattice and spin–orbit shift and the glass's ε∞, which are VASP's.", "check_against_measurements": {"summary": "This method failed its check, against internal photoemission from one group on 12 channels and photoemission from seven groups on silicon. Between channels, a change in the insulator's conduction edge over the channel's valence edge was 0.68 eV off (root mean square), where 0.5 was allowed and predicting no change gives 0.70. A change of insulator was 0.69 eV off for electrons, against 0.64, and 0.87 for holes, against 0.92. Without silica, both were about twice as far off as predicting no change. Against internal photoemission, the conduction edges of insulators other than silica lay 0.5 eV too low on silicon, on average, and 0.5 eV too high on germanium. Barriers for holes were 0.7 eV too high on average, and Al₂O₃'s and HfO₂'s on silicon 0.9 to 2.3 eV too high. Nine of the alloy channels weren't compared, SiGe among them. The channel's gap, which the barrier for electrons subtracts, is unchecked, as are the density, the permittivity and the bonds.", "properties": {}}, "caveats": ["The potential feels no long-range field, and it sets where the ions near the interface end up, and so the interface's dipole. Melting eight pairs again in r²SCAN moved their mean barriers by up to 0.7 eV, and the standard errors leave that out.", "A stack has a gap if r²SCAN gives it over 0.3 eV at its one k-point. The others are averaged in, and the mean is unsound if they are the majority.", "By our own rule, a cell is partly crystallised if its cations' strongest Bragg peak is over half a perfect crystal's. Glassy ones have 0.15 to 0.4 of it, and some lie between.", "The hybrid's gaps of these glasses can miss those of real films by about 2 eV either way. Silica's is 9.9 eV against a measured 8.9 (Afanas'ev and Stesmans, 2000)."], "this_stack": {"electron_barrier_ev": 1.892, "hole_barrier_ev": 1.309, "r2scan_gap_at_one_k_point_ev": 2.4}, "mean_of_all_stacks": {"electron_barrier_ev": 1.646, "hole_barrier_ev": 1.557, "percent_with_a_gap": 100.0}, "partly_crystallised": false, "strongest_bragg_peak_of_the_cations": 0.339, "mean_atom_of_the_channel_faces": {"bonds_to_insulator_anions": 2.0, "bonds_to_insulator_cations": 0.0, "bonds_along_the_face": 0.0, "share_with_under_four_bonds": 0.0}, "largest_force_left_ev_angstrom": 0.413, "quench_ps": 14.4, "structure_from_learned_potential": {"lattice_angstrom": [[8.708, 4.354, 0.0], [-4.354, 8.708, 0.0], [0.0, 0.0, 30.369]], "sites_fractional": [["Si", 0.9762, 0.993, 0.4252], ["Si", 0.263, 0.0798, 0.434], ["Si", 0.1863, 0.3874, 0.432], ["Si", 0.5279, 0.5244, 0.439], ["Si", 0.3981, 0.7993, 0.43], ["Si", 0.6912, 0.8991, 0.4286], ["Si", 0.6205, 0.2037, 0.4383], ["Si", 0.9034, 0.3031, 0.4244], ["Si", 0.8189, 0.6058, 0.4254], ["Si", 0.106, 0.6999, 0.4291], ["C", 0.2424, 0.2398, 0.3968], ["C", 0.3411, 0.9477, 0.3952], ["C", 0.4549, 0.6501, 0.396], ["C", 0.5497, 0.3534, 0.4025], ["C", 0.6455, 0.0549, 0.3964], ["C", 0.752, 0.7532, 0.3931], ["C", 0.8555, 0.4533, 0.3909], ["C", 0.9438, 0.1477, 0.3915], ["C", 0.0459, 0.8461, 0.3932], ["C", 0.1547, 0.5462, 0.3957], ["Si", 0.0986, 0.1974, 0.3576], ["Si", 0.1978, 0.8984, 0.3577], ["Si", 0.3049, 0.5978, 0.3596], ["Si", 0.3996, 0.2985, 0.3626], ["Si", 0.4945, 0.0027, 0.3599], ["Si", 0.5998, 0.7, 0.3582], ["Si", 0.697, 0.4008, 0.3595], ["Si", 0.7931, 0.0997, 0.3575], ["Si", 0.8989, 0.7997, 0.3568], ["Si", 0.0056, 0.501, 0.3571], ["C", 0.15, 0.05, 0.3226], ["C", 0.45, 0.15, 0.3226], ["C", 0.35, 0.45, 0.3226], ["C", 0.65, 0.55, 0.3226], ["C", 0.55, 0.85, 0.3226], ["C", 0.85, 0.95, 0.3226], ["C", 0.75, 0.25, 0.3226], ["C", 0.05, 0.35, 0.3226], ["C", 0.95, 0.65, 0.3226], ["C", 0.25, 0.75, 0.3226], ["Si", 0.0, 0.0, 0.2867], ["Si", 0.3, 0.1, 0.2867], ["Si", 0.2, 0.4, 0.2867], ["Si", 0.5, 0.5, 0.2867], ["Si", 0.4, 0.8, 0.2867], ["Si", 0.7, 0.9, 0.2867], ["Si", 0.6, 0.2, 0.2867], ["Si", 0.9, 0.3, 0.2867], ["Si", 0.8, 0.6, 0.2867], ["Si", 0.1, 0.7, 0.2867], ["C", 0.25, 0.25, 0.2509], ["C", 0.35, 0.95, 0.2509], ["C", 0.45, 0.65, 0.2509], ["C", 0.55, 0.35, 0.2509], ["C", 0.65, 0.05, 0.2509], ["C", 0.75, 0.75, 0.2509], ["C", 0.85, 0.45, 0.2509], ["C", 0.95, 0.15, 0.2509], ["C", 0.05, 0.85, 0.2509], ["C", 0.15, 0.55, 0.2509], ["Si", 0.1, 0.2, 0.2151], ["Si", 0.2, 0.9, 0.2151], ["Si", 0.3, 0.6, 0.2151], ["Si", 0.4, 0.3, 0.2151], ["Si", 0.5, 1.0, 0.2151], ["Si", 0.6, 0.7, 0.2151], ["Si", 0.7, 0.4, 0.2151], ["Si", 0.8, 0.1, 0.2151], ["Si", 0.9, 0.8, 0.2151], ["Si", 1.0, 0.5, 0.2151], ["C", 0.15, 0.05, 0.1792], ["C", 0.45, 0.15, 0.1792], ["C", 0.35, 0.45, 0.1792], ["C", 0.65, 0.55, 0.1792], ["C", 0.55, 0.85, 0.1792], ["C", 0.85, 0.95, 0.1792], ["C", 0.75, 0.25, 0.1792], ["C", 0.05, 0.35, 0.1792], ["C", 0.95, 0.65, 0.1792], ["C", 0.25, 0.75, 0.1792], ["Si", 0.0, 0.0, 0.1434], ["Si", 0.3, 0.1, 0.1434], ["Si", 0.2, 0.4, 0.1434], ["Si", 0.5, 0.5, 0.1434], ["Si", 0.4, 0.8, 0.1434], ["Si", 0.7, 0.9, 0.1434], ["Si", 0.6, 0.2, 0.1434], ["Si", 0.9, 0.3, 0.1434], ["Si", 0.8, 0.6, 0.1434], ["Si", 0.1, 0.7, 0.1434], ["C", 0.25, 0.25, 0.1075], ["C", 0.35, 0.95, 0.1075], ["C", 0.45, 0.65, 0.1075], ["C", 0.55, 0.35, 0.1075], ["C", 0.65, 0.05, 0.1075], ["C", 0.75, 0.75, 0.1075], ["C", 0.85, 0.45, 0.1075], ["C", 0.95, 0.15, 0.1075], ["C", 0.05, 0.85, 0.1075], ["C", 0.15, 0.55, 0.1075], ["Si", 0.0958, 0.2009, 0.0692], ["Si", 0.2028, 0.9023, 0.0699], ["Si", 0.3024, 0.5984, 0.074], ["Si", 0.3991, 0.2975, 0.0721], ["Si", 0.4966, 0.9992, 0.0703], ["Si", 0.5992, 0.701, 0.0731], ["Si", 0.7005, 0.4007, 0.0726], ["Si", 0.8024, 0.1041, 0.0708], ["Si", 0.9, 0.8051, 0.073], ["Si", 0.9968, 0.5008, 0.0732], ["C", 0.1494, 0.0525, 0.0282], ["C", 0.4446, 0.1496, 0.033], ["C", 0.3499, 0.4497, 0.0384], ["C", 0.6494, 0.5523, 0.0381], ["C", 0.5507, 0.8464, 0.0353], ["C", 0.8537, 0.9532, 0.0345], ["C", 0.7501, 0.2553, 0.0351], ["C", 0.0394, 0.3554, 0.0347], ["C", 0.9493, 0.6545, 0.0393], ["C", 0.2575, 0.7453, 0.0377], ["Si", 0.0017, 0.9781, 0.994], ["Si", 0.2938, 0.1322, 0.9922], ["Si", 0.1933, 0.4162, 0.0052], ["Si", 0.504, 0.4872, 0.0036], ["Si", 0.4098, 0.7707, 0.9998], ["Si", 0.6987, 0.9072, 0.0019], ["Si", 0.6011, 0.1991, 0.0012], ["Si", 0.8818, 0.3328, 0.9955], ["Si", 0.7954, 0.6184, 0.0052], ["Si", 0.1065, 0.6893, 0.0072], ["Ga", 0.5603, 0.9378, 0.6457], ["O", 0.8387, 0.9461, 0.4551], ["O", 0.4125, 0.0821, 0.762], ["O", 0.2201, 0.1273, 0.5609], ["O", 0.7142, 0.7856, 0.7867], ["Ga", 0.7149, 0.4665, 0.6655], ["O", 0.1008, 0.2564, 0.8842], ["O", 0.0606, 0.8198, 0.9772], ["O", 0.1553, 0.877, 0.7742], ["Y", 0.5019, 0.591, 0.5533], ["O", 0.3456, 0.5188, 0.7123], ["O", 0.9219, 0.7993, 0.7121], ["O", 0.0331, 0.3506, 0.4536], ["O", 0.3915, 0.7439, 0.7581], ["Y", 0.1894, 0.1174, 0.6324], ["O", 0.9186, 0.6004, 0.8867], ["O", 0.0104, 0.5022, 0.5573], ["O", 0.1146, 0.8949, 0.6049], ["O", 0.7969, 0.0325, 0.5527], ["O", 0.9727, 0.2223, 0.5328], ["O", 0.1109, 0.3363, 0.6247], ["O", 0.5362, 0.208, 0.5738], ["O", 0.551, 0.3455, 0.9764], ["Ga", 0.5141, 0.251, 0.6312], ["O", 0.5201, 0.8606, 0.6995], ["O", 0.8777, 0.2558, 0.9498], ["O", 0.3614, 0.1196, 0.8578], ["O", 0.6739, 0.0966, 0.8371], ["Y", 0.9482, 0.8001, 0.9113], ["Ga", 0.4721, 0.6656, 0.6959], ["Y", 0.9418, 0.7759, 0.6378], ["Y", 0.3475, 0.9196, 0.8924], ["O", 0.7887, 0.316, 0.696], ["Ga", 0.523, 0.7443, 0.803], ["O", 0.4908, 0.8717, 0.8428], ["Y", 0.0335, 0.003, 0.7272], ["O", 0.2373, 0.2878, 0.9754], ["O", 0.8641, 0.556, 0.6397], ["Ga", 0.4128, 0.4503, 0.8276], ["O", 0.5779, 0.1622, 0.4876], ["Ga", 0.2842, 0.2407, 0.897], ["O", 0.2346, 0.9455, 0.6907], ["Ga", 0.9498, 0.4142, 0.6087], ["O", 0.3272, 0.4209, 0.8817], ["O", 0.8806, 0.7696, 0.5554], ["Ga", 0.8621, 0.5943, 0.5384], ["O", 0.3408, 0.0699, 0.4786], ["Ga", 0.8075, 0.1706, 0.6548], ["O", 0.1049, 0.23, 0.7398], ["Ga", 0.718, 0.8701, 0.5652], ["Y", 0.7421, 0.2478, 0.537], ["O", 0.1025, 0.0372, 0.4576], ["O", 0.775, 0.2639, 0.4557], ["O", 0.146, 0.6749, 0.666], ["O", 0.3503, 0.2537, 0.665], ["Ga", 0.2628, 0.8214, 0.6383], ["Y", 0.2831, 0.4841, 0.6404], ["O", 0.547, 0.8503, 0.4541], ["Y", 0.8995, 0.1764, 0.8857], ["O", 0.5585, 0.574, 0.827], ["O", 0.1488, 0.5552, 0.977], ["Ga", 0.0694, 0.8286, 0.8243], ["Y", 0.1708, 0.3431, 0.5363], ["O", 0.2753, 0.3888, 0.4751], ["O", 0.9581, 0.6514, 0.4562], ["O", 0.649, 0.0512, 0.9759], ["O", 0.4836, 0.3096, 0.7957], ["O", 0.8419, 0.4882, 0.9767], ["O", 0.4599, 0.624, 0.9763], ["Y", 0.4349, 0.0409, 0.5408], ["O", 0.2446, 0.4761, 0.7962], ["O", 0.0286, 0.6508, 0.8083], ["O", 0.8059, 0.2927, 0.6084], ["O", 0.1504, 0.8191, 0.8791], ["O", 0.691, 0.5583, 0.455], ["O", 0.3718, 0.8644, 0.9601], ["O", 0.6503, 0.608, 0.7037], ["O", 0.8603, 0.0754, 0.7664], ["Y", 0.0999, 0.4735, 0.8564], ["O", 0.6252, 0.1157, 0.6583], ["Ga", 0.7906, 0.6908, 0.7347], ["O", 0.4595, 0.563, 0.4848], ["O", 0.2474, 0.7544, 0.4554], ["Y", 0.7993, 0.5634, 0.8272], ["O", 0.9104, 0.9257, 0.8483], ["O", 0.5496, 0.4369, 0.6385], ["O", 0.7576, 0.7626, 0.9748], ["Ga", 0.3732, 0.9271, 0.7331], ["Y", 0.8999, 0.3022, 0.7584], ["O", 0.3927, 0.9708, 0.6175], ["Y", 0.1735, 0.6504, 0.7462], ["O", 0.8978, 0.3581, 0.8325], ["Ga", 0.497, 0.1278, 0.816], ["O", 0.7177, 0.851, 0.6268], ["O", 0.3239, 0.4751, 0.5716], ["O", 0.7097, 0.4949, 0.5439], ["O", 0.5454, 0.8248, 0.5485], ["O", 0.4069, 0.6902, 0.6371], ["Ga", 0.7703, 0.9676, 0.806], ["O", 0.9529, 0.0124, 0.9441], ["Y", 0.021, 0.0161, 0.5375], ["Y", 0.3226, 0.2976, 0.74], ["O", 0.3258, 0.1012, 0.9402], ["O", 0.9611, 0.065, 0.6604], ["O", 0.8517, 0.527, 0.7582]]}, "structure_after_r2scan": {"lattice_angstrom": [[8.708, 4.354, 0.0], [-4.354, 8.708, 0.0], [0.0, 0.0, 30.369]], "sites_fractional": [["Si", 0.978, 0.994, 0.4261], ["Si", 0.2717, 0.0746, 0.4379], ["Si", 0.185, 0.3856, 0.4307], ["Si", 0.5237, 0.5218, 0.4376], ["Si", 0.399, 0.798, 0.4297], ["Si", 0.6931, 0.8995, 0.4277], ["Si", 0.6222, 0.2096, 0.4353], ["Si", 0.9034, 0.3016, 0.4235], ["Si", 0.8192, 0.6047, 0.4265], ["Si", 0.1077, 0.6994, 0.4277], ["C", 0.2462, 0.2364, 0.3975], ["C", 0.3444, 0.9485, 0.396], ["C", 0.4541, 0.6493, 0.3955], ["C", 0.5531, 0.3567, 0.4005], ["C", 0.6473, 0.0555, 0.3954], ["C", 0.7529, 0.7514, 0.3932], ["C", 0.8548, 0.4537, 0.3912], ["C", 0.9452, 0.147, 0.3912], ["C", 0.0469, 0.8471, 0.3932], ["C", 0.1531, 0.5452, 0.3947], ["Si", 0.1009, 0.196, 0.3583], ["Si", 0.1991, 0.8999, 0.3584], ["Si", 0.304, 0.5975, 0.3594], ["Si", 0.4002, 0.2982, 0.3626], ["Si", 0.4959, 0.0031, 0.3601], ["Si", 0.6003, 0.6994, 0.3584], ["Si", 0.6978, 0.4022, 0.3592], ["Si", 0.7949, 0.0996, 0.3574], ["Si", 0.8996, 0.7998, 0.3571], ["Si", 0.0046, 0.5007, 0.3571], ["C", 0.15, 0.05, 0.3226], ["C", 0.45, 0.15, 0.3226], ["C", 0.35, 0.45, 0.3226], ["C", 0.65, 0.55, 0.3226], ["C", 0.55, 0.85, 0.3226], ["C", 0.85, 0.95, 0.3226], ["C", 0.75, 0.25, 0.3226], ["C", 0.05, 0.35, 0.3226], ["C", 0.95, 0.65, 0.3226], ["C", 0.25, 0.75, 0.3226], ["Si", 0.0, 0.0, 0.2867], ["Si", 0.3, 0.1, 0.2867], ["Si", 0.2, 0.4, 0.2867], ["Si", 0.5, 0.5, 0.2867], ["Si", 0.4, 0.8, 0.2867], ["Si", 0.7, 0.9, 0.2867], ["Si", 0.6, 0.2, 0.2867], ["Si", 0.9, 0.3, 0.2867], ["Si", 0.8, 0.6, 0.2867], ["Si", 0.1, 0.7, 0.2867], ["C", 0.25, 0.25, 0.2509], ["C", 0.35, 0.95, 0.2509], ["C", 0.45, 0.65, 0.2509], ["C", 0.55, 0.35, 0.2509], ["C", 0.65, 0.05, 0.2509], ["C", 0.75, 0.75, 0.2509], ["C", 0.85, 0.45, 0.2509], ["C", 0.95, 0.15, 0.2509], ["C", 0.05, 0.85, 0.2509], ["C", 0.15, 0.55, 0.2509], ["Si", 0.1, 0.2, 0.2151], ["Si", 0.2, 0.9, 0.2151], ["Si", 0.3, 0.6, 0.2151], ["Si", 0.4, 0.3, 0.2151], ["Si", 0.5, 1.0, 0.2151], ["Si", 0.6, 0.7, 0.2151], ["Si", 0.7, 0.4, 0.2151], ["Si", 0.8, 0.1, 0.2151], ["Si", 0.9, 0.8, 0.2151], ["Si", 1.0, 0.5, 0.2151], ["C", 0.15, 0.05, 0.1792], ["C", 0.45, 0.15, 0.1792], ["C", 0.35, 0.45, 0.1792], ["C", 0.65, 0.55, 0.1792], ["C", 0.55, 0.85, 0.1792], ["C", 0.85, 0.95, 0.1792], ["C", 0.75, 0.25, 0.1792], ["C", 0.05, 0.35, 0.1792], ["C", 0.95, 0.65, 0.1792], ["C", 0.25, 0.75, 0.1792], ["Si", 0.0, 0.0, 0.1434], ["Si", 0.3, 0.1, 0.1434], ["Si", 0.2, 0.4, 0.1434], ["Si", 0.5, 0.5, 0.1434], ["Si", 0.4, 0.8, 0.1434], ["Si", 0.7, 0.9, 0.1434], ["Si", 0.6, 0.2, 0.1434], ["Si", 0.9, 0.3, 0.1434], ["Si", 0.8, 0.6, 0.1434], ["Si", 0.1, 0.7, 0.1434], ["C", 0.25, 0.25, 0.1075], ["C", 0.35, 0.95, 0.1075], ["C", 0.45, 0.65, 0.1075], ["C", 0.55, 0.35, 0.1075], ["C", 0.65, 0.05, 0.1075], ["C", 0.75, 0.75, 0.1075], ["C", 0.85, 0.45, 0.1075], ["C", 0.95, 0.15, 0.1075], ["C", 0.05, 0.85, 0.1075], ["C", 0.15, 0.55, 0.1075], ["Si", 0.0974, 0.2003, 0.0692], ["Si", 0.2029, 0.9014, 0.0701], ["Si", 0.3025, 0.5979, 0.0738], ["Si", 0.3998, 0.2981, 0.0723], ["Si", 0.4965, 0.9994, 0.0705], ["Si", 0.5978, 0.7008, 0.0722], ["Si", 0.7008, 0.4002, 0.0718], ["Si", 0.8031, 0.1039, 0.07], ["Si", 0.9003, 0.8045, 0.0723], ["Si", 0.9963, 0.4998, 0.0733], ["C", 0.1543, 0.051, 0.0287], ["C", 0.4478, 0.1507, 0.0342], ["C", 0.3505, 0.449, 0.0382], ["C", 0.6484, 0.551, 0.0375], ["C", 0.5452, 0.8478, 0.0343], ["C", 0.8551, 0.9547, 0.0328], ["C", 0.752, 0.2541, 0.0332], ["C", 0.0408, 0.3554, 0.0353], ["C", 0.9457, 0.6511, 0.0394], ["C", 0.2539, 0.7436, 0.0379], ["Si", 0.0102, 0.9804, 0.9931], ["Si", 0.3013, 0.1327, 0.9929], ["Si", 0.1943, 0.4127, 0.0052], ["Si", 0.5029, 0.4884, 0.003], ["Si", 0.4001, 0.7712, 0.9984], ["Si", 0.6981, 0.9034, 0.0019], ["Si", 0.6003, 0.1984, 0.0005], ["Si", 0.8889, 0.3328, 0.9947], ["Si", 0.7935, 0.6164, 0.0038], ["Si", 0.1019, 0.6849, 0.008], ["Ga", 0.6764, 0.964, 0.6463], ["O", 0.838, 0.9455, 0.4533], ["O", 0.5202, 0.108, 0.7671], ["O", 0.3424, 0.1677, 0.5647], ["O", 0.8233, 0.8137, 0.789], ["Ga", 0.8296, 0.4967, 0.6657], ["O", 0.1906, 0.2711, 0.8808], ["O", 0.0525, 0.8158, 0.9791], ["O", 0.275, 0.9009, 0.7679], ["Y", 0.6132, 0.6147, 0.5367], ["O", 0.467, 0.5417, 0.7144], ["O", 0.0257, 0.8329, 0.711], ["O", 0.0332, 0.3491, 0.4526], ["O", 0.5084, 0.7702, 0.7587], ["Y", 0.3051, 0.1533, 0.6343], ["O", 0.0432, 0.6397, 0.8857], ["O", 0.1229, 0.5338, 0.5562], ["O", 0.2316, 0.9217, 0.6042], ["O", 0.9126, 0.0548, 0.5423], ["O", 0.0955, 0.255, 0.5376], ["O", 0.2361, 0.3777, 0.6243], ["O", 0.6575, 0.2172, 0.5705], ["O", 0.5489, 0.3449, 0.9756], ["Ga", 0.6326, 0.2716, 0.6282], ["O", 0.6354, 0.8987, 0.7018], ["O", 0.9111, 0.258, 0.9491], ["O", 0.4905, 0.1481, 0.8705], ["O", 0.7957, 0.1192, 0.8398], ["Y", 0.1079, 0.8346, 0.9082], ["Ga", 0.5894, 0.701, 0.7001], ["Y", 0.0542, 0.8042, 0.6367], ["Y", 0.4704, 0.9455, 0.9], ["O", 0.9082, 0.3484, 0.6967], ["Ga", 0.6312, 0.7778, 0.8059], ["O", 0.5973, 0.9205, 0.8411], ["Y", 0.1443, 0.0333, 0.7259], ["O", 0.2371, 0.2827, 0.9758], ["O", 0.9794, 0.5857, 0.6398], ["Ga", 0.5199, 0.4713, 0.8327], ["O", 0.5489, 0.1779, 0.4799], ["Ga", 0.3677, 0.2575, 0.8993], ["O", 0.3514, 0.9851, 0.6899], ["Ga", 0.0709, 0.4476, 0.609], ["O", 0.4159, 0.439, 0.8841], ["O", 0.9899, 0.7913, 0.5535], ["Ga", 0.9735, 0.6184, 0.534], ["O", 0.3308, 0.0389, 0.4862], ["Ga", 0.9244, 0.2029, 0.6561], ["O", 0.2184, 0.2606, 0.7405], ["Ga", 0.8303, 0.898, 0.5606], ["Y", 0.8677, 0.2727, 0.5397], ["O", 0.1068, 0.0409, 0.4566], ["O", 0.7776, 0.259, 0.4558], ["O", 0.2609, 0.7066, 0.6682], ["O", 0.4719, 0.2798, 0.6647], ["Ga", 0.3772, 0.8523, 0.6402], ["Y", 0.4196, 0.5123, 0.6414], ["O", 0.5487, 0.8494, 0.4534], ["Y", 0.9806, 0.1989, 0.8852], ["O", 0.6575, 0.6087, 0.8323], ["O", 0.1499, 0.5527, 0.9778], ["Ga", 0.1929, 0.8541, 0.8187], ["Y", 0.2949, 0.3823, 0.5394], ["O", 0.2907, 0.3967, 0.4689], ["O", 0.9633, 0.651, 0.4566], ["O", 0.6455, 0.0463, 0.974], ["O", 0.5957, 0.3278, 0.8034], ["O", 0.8393, 0.4853, 0.9751], ["O", 0.457, 0.6252, 0.9757], ["Y", 0.5226, 0.0571, 0.5403], ["O", 0.3592, 0.4931, 0.7968], ["O", 0.1487, 0.6749, 0.8055], ["O", 0.9274, 0.3225, 0.6085], ["O", 0.2946, 0.8543, 0.8693], ["O", 0.6882, 0.5601, 0.4556], ["O", 0.3454, 0.855, 0.957], ["O", 0.7669, 0.6406, 0.7028], ["O", 0.972, 0.1053, 0.7662], ["Y", 0.2032, 0.4937, 0.8542], ["O", 0.7449, 0.1425, 0.6571], ["Ga", 0.9031, 0.7206, 0.7363], ["O", 0.4648, 0.5646, 0.4851], ["O", 0.2484, 0.7504, 0.454], ["Y", 0.904, 0.5967, 0.8304], ["O", 0.0371, 0.9466, 0.8449], ["O", 0.6695, 0.4555, 0.6382], ["O", 0.7471, 0.7591, 0.9759], ["Ga", 0.481, 0.9579, 0.7349], ["Y", 0.0104, 0.3326, 0.7602], ["O", 0.5108, 0.9937, 0.6163], ["Y", 0.2929, 0.6689, 0.7446], ["O", 0.9947, 0.3907, 0.8341], ["Ga", 0.6079, 0.1394, 0.8222], ["O", 0.8318, 0.8854, 0.6224], ["O", 0.4591, 0.5048, 0.5723], ["O", 0.8214, 0.5153, 0.5351], ["O", 0.6608, 0.8445, 0.5408], ["O", 0.5228, 0.7239, 0.6427], ["Ga", 0.8903, 0.9929, 0.8063], ["O", 0.0104, 0.0226, 0.9411], ["Y", 0.1474, 0.0473, 0.5373], ["Y", 0.44, 0.3224, 0.7433], ["O", 0.367, 0.1087, 0.9434], ["O", 0.0786, 0.0981, 0.6595], ["O", 0.9519, 0.5565, 0.7619]]}, "definitions": "The barrier for holes is the channel's valence edge less the insulator's, and that for electrons is the insulator's conduction edge less the channel's. By our own rule, the glass's valence edge passes over one filled level for every 20 anions, which in oxides usually puts it 0.2 to 0.7 eV under the highest, and with nitrogen can put it further. Its conduction edge passes over up to as many empty levels that are spread over fewer than ten atoms.", "run_times": ["r²SCAN and HSE06 on the channel's crystal in our DFT code (8 atoms): 9 s on 16 vCPUs (AMD EPYC).", "melt, quench and vibrations of the glass with PET-MAD, 6 runs (110 atoms): 2,255 to 2,352 s each on 4 vCPUs (AMD EPYC).", "r²SCAN relaxation of the glass in our DFT code, 6 runs (110 atoms): 158 to 882 s each on 16 vCPUs (AMD EPYC, Intel Xeon).", "levels of the glass in our DFT code, once with HSE06 and twice with dielectric-dependent PBE0, 6 runs (110 atoms): 280 to 1,529 s each on 16 vCPUs (AMD EPYC, Intel Xeon).", "melt and quench of the insulator on the channel with PET-MAD, 10 runs (235 atoms): 532 to 2,068 s each on 16 vCPUs (AMD EPYC, Intel Xeon).", "r²SCAN relaxation of the stack in our DFT code, 10 runs (235 atoms): 98 to 202 s each on 16 vCPUs (AMD EPYC, Intel Xeon)."]}